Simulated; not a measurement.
{"step": "CH2CCCCH2* → CH2CCCCH* + H*", "face": "CoSi₂(110)", "about": "Part of a network of reactions for the thermal atomic layer deposition of CoSi2 on itself. The slab was cut from the crystal at rev-vdW-DF2's lattice (a = 5.349 Å), and is 7.6 Å thick, with its lowest 60% of atoms held and Co and Si outermost. In rev-vdW-DF2 its surface energy is 16% above that of the lowest face that was tried, (111), at chemical potentials midway between those of the film's equilibria with its two neighbouring solids. In rev-vdW-DF2's tests of this slab with Cl, CO and an adatom, a finer k-mesh than the energies' moved an energy of adsorption by up to 0.03 eV (1.8%), a wider cell (where the site was the same) by 0.02 eV (1.3%), and more held layers by 0.03 eV (1.8%), where the percentages are of those energies' mean size.", "method": "Plane-wave PAW DFT in our DFT code. rev-vdW-DF2 made the structures and vibrations, from starts that learned potentials proposed, and r²SCAN+rVV10, optB88-vdW and RPBE are single points on those structures. optB88-vdW is close kin to rev-vdW-DF2, so their agreement shows little, and RPBE has no dispersion, so it binds large fragments too weakly. A star marks what is adsorbed. Each fragment is alone in its cell on a clean face, where a film that grows is crowded and rough. Energies are electronic, with no zero-point energy unless they say so. The slab is Co30Si60, with its lowest 54 atoms held, in a cell of 1.21 nm² by 22.5 Å, with a dipole correction. Its k-mesh is 2×2 shifted for structures and 3×3 shifted for energies, which are extrapolated from a Gaussian smearing of 0.2 eV. Each energy had a search for lower electronic states. rev-vdW-DF2's also tested for a magnet, and the other methods have spin only where it found one. Wavenumbers are with the slab held still, so by the reduced mass the stretch of a bond to one of its atoms is too low, by up to about half where that atom is much the lighter. Reactants and products are each at their lowest found, and apart, from runs that aren't among those timed here. Free molecules and solids were relaxed in rev-vdW-DF2 too, in cells and meshes of their own, and each method has one cutoff for them and the slab. Atoms count as bonded within 1.22 times the sum of their covalent radii plus 0.1 Å, and hollows of different stacking aren't told apart.", "search": "The learned potential PET-MAD began 18 scans and 40 guesses with the bonds half made, and refined the lowest, which it also tried at 24 other places. Another learned potential climbed from 32 copies of the lowest tops. DFT tried 1 of the lowest paths, and a lower one may exist. Moves between sites and conformers are taken to be faster than the step. One calculator jumped between all these structures, which is the likely cause of any warning on its trajectory's energy.", "known_errors": ["Against 15 barriers of small molecules on Ru, Rh, Ir and NiAl, derived from measurements (three are those of functionals that match molecular beams, one of them RPBE), the mean absolute error was 0.41 eV (46% of the mean size) in rev-vdW-DF2, 0.50 (55%) in r²SCAN+rVV10, 0.35 (39%) in optB88-vdW and 0.16 (18%) in RPBE. On average rev-vdW-DF2 put the 7 from the gas 0.56 eV (77%) too low, the 5 splittings on the surface 0.29 eV (31%) too low and the 3 recombinations 0.28 eV (22%) too high. In rev-vdW-DF2, 29 differences between them of over 0.2 eV (0.87 on average) were 58% off, and 86% had the right sign. So rev-vdW-DF2 missed our pass mark (0.2 eV and 25%, with differences under 50% off and 85% right in sign). RPBE met it. Trends between faces are barely tested. No measured case had a halogen, a precursor or a large ligand, or was on Mo or a silicide.", "A random 162 steps were searched again on PET-MAD alone, about three times as hard and from another seed. In rev-vdW-DF2 its top was over 0.1 eV lower (about 14% of a typical barrier) in 24, and that much higher in 11. Only 10 of the lower ones were converged saddles that lead to the products, and those were at most 0.5 eV lower.", "As a test of the program alone, VASP made r²SCAN+rVV10 single points on the same structures for 1099 steps of smaller fragments without spin. Its barriers differed from our DFT code's by a mean 0.004 eV (0.6% of their mean size), and by at most 0.03."], "outcome": "The top is a saddle that was converged on DFT's forces, with a negative curvature along its mode. DFT relaxations from its two sides gave the structures before and after it. Those could stop at 0.05 eV/Å, so either may be a shelf and no true minimum.", "top_above_the_reactants_eV": {"rev-vdW-DF2": 0.6, "r²SCAN+rVV10": 0.55, "optB88-vdW": 0.67, "RPBE": 0.75, "range": "0.20 eV, 31% of their mean size (0.12 eV without RPBE)"}, "top_above_the_free_molecule_eV": {"rev-vdW-DF2": -2.7, "r²SCAN+rVV10": -3.17, "optB88-vdW": -2.47, "RPBE": -1.11, "range": "2.06 eV, 87% of their mean size (0.70 eV without RPBE)", "signs": "agree"}, "reaction_energy_eV": {"rev-vdW-DF2": 0.18, "r²SCAN+rVV10": 0.01, "optB88-vdW": 0.26, "RPBE": 0.29, "range": "0.28 eV, 151% of their mean size (0.25 eV without RPBE)", "signs": "too near zero to tell"}, "rates": {"about": "By transition-state theory, at kT/h over the highest in free energy of the top and the two sides, with no tunnelling, diffusion or count of equivalent paths. Where two fragments meet, a constant is per site, and is to be multiplied by both coverages. The adsorbate's atoms vibrate harmonically on a rigid slab, with imaginary modes and those under 50 cm⁻¹ raised to that, which understates the entropy of what is loosely bound.", "°C": [200, 300, 400], "forward": {"rev-vdW-DF2_zero_point_change_to_the_top_eV": -0.12, "rev-vdW-DF2_prefactor_over_the_top_at_300_°C_per_s": "4.6e+12", "log10_rate_constant_per_s": {"rev-vdW-DF2": [7.4, 8.4, 9.0], "r²SCAN+rVV10": [8.0, 8.8, 9.4], "optB88-vdW": [6.8, 7.8, 8.6], "RPBE": [5.9, 7.1, 8.0], "range": [2.1, 1.7, 1.4], "range_without_RPBE": [1.2, 1.0, 0.8]}}, "backward": {"rev-vdW-DF2_zero_point_change_to_the_top_eV": -0.01, "rev-vdW-DF2_prefactor_over_the_top_at_300_°C_per_s": "9.6e+12", "log10_rate_constant_per_s": {"rev-vdW-DF2": [8.6, 9.4, 10.0], "r²SCAN+rVV10": [7.3, 8.4, 9.1], "optB88-vdW": [8.7, 9.5, 10.1], "RPBE": [8.2, 9.1, 9.7], "range": [1.4, 1.1, 1.0], "range_without_RPBE": [1.4, 1.1, 1.0]}}, "from_the_gas": {"about": "Of an ideal gas that is trapped at every collision, and then either leaves or takes this step, on 15 sites a nm².", "collisions_per_site_and_s_at_10_Pa": [10000.0, 9200.0, 8500.0], "log10_chance_per_collision": {"rev-vdW-DF2": [0.0, 0.0, 0.0], "r²SCAN+rVV10": [0.0, 0.0, 0.0], "optB88-vdW": [0.0, 0.0, 0.0], "RPBE": [0.0, 0.0, 0.0], "range": [0.0, 0.0, 0.0], "range_without_RPBE": [0.0, 0.0, 0.0]}}}, "in_rev-vdW-DF2": {"apart": {"CH2CCCCH2*": "C to 1 Co (×2); C to 1 Co and 1 Si (×2); C to 1 Si", "CH2CCCCH*": "C to 1 Co and 1 Si (×3); C to 1 Si; C to 1 Co", "H*": "H to 1 Co and 1 Si"}, "along_the_path": {"before": {"eV_against_the_top_on_the_structures_mesh": -0.52, "parting_C1–H2_Å": 1.13, "bonded": "C to 1 Co and 1 Si (×2); C to 1 Si (×2); C to 1 Co"}, "top": {"eV_against_the_top_on_the_structures_mesh": 0.0, "parting_C1–H2_Å": 1.73, "bonded": "C to 1 Co and 1 Si (×2); H to 1 Co; C to 1 Si (×2); C to 1 Co"}, "after": {"eV_against_the_top_on_the_structures_mesh": -0.32, "parting_C1–H2_Å": 2.71, "bonded": "C to 1 Co and 1 Si (×2); H to 1 Co and 1 Si; C to 1 Si (×2); C to 1 Co"}}, "at_the_top": {"bonds_to_the_slab_Å": {"C1–Si(s)": [1.93], "C1–Co(s)": [2.01], "H2–Co(s)": [1.5], "C4–Si(s)": [1.93], "C5–Si(s)": [1.94], "C6–Si(s)": [1.92], "C6–Co(s)": [2.04], "C7–Co(s)": [2.12]}, "own_bonds_Å": {"C1–H3": 1.1, "C1–C4": 1.47, "C4–C5": 1.35, "C5–C6": 1.47, "C6–C7": 1.41, "C7–H8": 1.09, "C7–H9": 1.09}, "bader_charge_e": -2.7, "bader_charges_e": {"C1": -0.72, "H2": -0.07, "H3": 0.06, "C4": -0.61, "C5": -0.6, "C6": -0.72, "C7": -0.13, "H8": 0.04, "H9": 0.04}, "work_function_eV": {"clean": 5.09, "with_it": 4.78}, "d_band_centre_of_the_bonded_atoms_when_clean_eV": -1.17, "largest_move_of_a_slab_atom_Å": 0.27, "wavenumbers_cm-1": "742i 196 234 306 310 378 382 463 476 508 588 626 717 761 867 881 893 1009 1084 1100 1289 1444 1490 1930 3009 3017 3098", "structure_Å": "C1 0.00 0.00 1.45; H2 -1.73 0.08 1.51; H3 -0.06 -0.42 2.46; C4 0.44 1.39 1.24; C5 1.71 1.85 1.25; C6 2.93 1.05 1.44; C7 4.02 1.58 2.14; H8 4.85 0.94 2.44; H9 3.89 2.48 2.74; Co(s) -1.43 0.00 0.03; Si(s) 0.63 -1.21 0.09; Si(s) -0.66 2.33 -0.03; Si(s) 2.02 3.28 -0.01; Co(s) 4.09 1.98 0.05; Si(s) 3.23 -0.33 0.14"}}, "notes": ["No barrier was sought between the gas and its adsorbed state."], "run_times": ["a search for a fragment's poses with the learned potential PET-MAD (99 atoms): 1,548 s on 16 vCPUs (Intel Xeon).", "a search for a step's saddles with the learned potential PET-MAD (99 atoms): 1,282 s on 16 vCPUs (AMD EPYC).", "rev-vdW-DF2 search for a saddle and its ends in our DFT code, with the learned potential PET-MAD choosing the steps (99 atoms): 477 s on 16 vCPUs (Intel Xeon).", "rev-vdW-DF2 relaxation of a slab in our DFT code (90 atoms): 25 s on 16 vCPUs (AMD EPYC).", "rev-vdW-DF2 single point on a slab in our DFT code, with a search for lower electronic states, 3 runs (90 to 99 atoms): 28 to 327 s each on 16 vCPUs (AMD EPYC).", "r²SCAN+rVV10 single point on a slab in our DFT code, with a search for lower electronic states, 2 runs (90 to 99 atoms): 170 to 234 s each on 16 vCPUs (Intel Xeon).", "optB88-vdW single point on a slab in our DFT code, with a search for lower electronic states, 2 runs (90 to 99 atoms): 46 to 57 s each on 16 vCPUs (AMD EPYC, Intel Xeon).", "RPBE single point on a slab in our DFT code, with a search for lower electronic states, 2 runs (90 to 99 atoms): 50 to 54 s each on 16 vCPUs (AMD EPYC, Intel Xeon).", "searches for saddles and their ends with a learned potential, and not DFT (99 atoms): 27 s on one shared H100.", "rev-vdW-DF2 force constants of an adsorbate by finite differences in our DFT code, 2 runs (99 atoms): 662 to 751 s each on 16 vCPUs (Intel Xeon)."]}